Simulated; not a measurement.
{"formula": "CeCmV2O8", "space_group": "I-4m2", "property": "band gap", "method": {"name": "HSE06, without phonons or spin–orbit coupling", "program": "dft", "known_error": "We have no test on such magnets, and in our tests on four magnetic dioxides of actinides HSE06 missed the measured gap by 0.3 eV on average."}, "notes": ["Spin–orbit coupling, which is left out, splits a partly filled f shell, and may change this gap markedly.", "The remaining notes are on the crystal's structure and ground state.", "Nearly all the compounds of Cm from which the hull is built are copies of like elements' compounds, so a missing competing phase is likelier than usual.", "r²SCAN+U can choose the wrong magnetic order, or give one to a crystal that really has none."], "caution": "The crystal's structure or ground state is in some doubt; see the notes after the results.", "values": {"band_gap_eV": 1.86, "gap_type": "direct", "valence_top_at": "Γ", "conduction_bottom_at": "Γ", "least_direct_gap_eV": 1.86, "band_gap_with_spin_orbit_eV": null, "sizes_of_the_largest_moments_within_atomic_spheres_μB": {"Cm": 6.5, "Ce": 0.94}}, "structure": {"cell": {"a": 7.346, "c": 6.464}, "sites": [["Ce", "2a", 0, 0, 0], ["Cm", "2c", 0, 0.5, 0.25], ["V", "2b", 0, 0, 0.5], ["V", "2d", 0, 0.5, 0.75], ["O", "8i", 0.1809, 0, 0.6673], ["O", "8i", 0.3214, 0, 0.0801]], "relaxed_in": "r²SCAN+U (U = 1 eV on Ce and 1 eV on V)", "starting_structure": "a guess, made by putting other elements into another crystal's structure, with its cell estimated from like compounds, by learned potentials and a fit to DFT's volumes"}, "ground_state": {"method": "r²SCAN+U", "program": "dft", "energy_above_hull_meV_per_atom": 2, "band_gap_eV": 0.33, "band_gap_with_spin_orbit_eV": 0.28, "magnetic_order": "ferromagnetic", "kind_of_order_is_decided_in_this_method": false}, "notes_on_the_results": {"notes": ["Both edges belong to the majority spin.", "HSE06 with spin–orbit coupling isn't set up here for magnets. The change that the coupling makes in r²SCAN+U would leave a gap of 1.82 eV, but what it does to this partly filled shell there needn't hold in HSE06.", "The remaining notes are on the crystal's structure and ground state.", "The magnetic order is undecided, since the lowest states are too close to rank with confidence.", "The gap depends on the order: in r²SCAN+U and on the same k-points, another state, with opposed spins and no net moment, has a gap that is 0.09 eV wider."]}, "run_times": {"this_property": ["HSE06 single point with band energies (12 atoms, 45 k-points, bands at 4 k-points, spin-polarised): 6.7 min on 16 vCPUs (AMD EPYC)."]}}